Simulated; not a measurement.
{"formula": "Ca2LaMoO6", "space_group": "P2_1/c", "property": "electric field gradients and quadrupole couplings", "method": {"name": "r²SCAN+U (U = 2.7 eV on Mo)", "program": "dft", "known_error": "In our tests on 74 crystals, none a known magnet or with a U, 83 quadrupole couplings lay typically 10% from the measured ones, but small ones can be far off, and in four salts with nearly degenerate d orbitals Fe's Mössbauer splittings were mostly 1.6 to 3 times too large."}, "notes": ["The gradients are for atoms at rest. Vzz is the tensor's principal value of largest size. A coupling is the size of eQVzz/h, for the isotope's tabulated quadrupole moment Q (Stone, IAEA, INDC(NDS)-0833, 2021). A site's number counts its element's sites in the structure's order.", "The gradients are those of the magnetic state, whose order, uneven filling of the orbitals or slight distortion can give a site a gradient or an asymmetry that the structure's symmetry forbids. Where it makes a site's atoms differ, the largest is given. An NQR line leaves out the hyperfine field of that order, which would split it.", "The remaining notes are on the crystal's structure and ground state.", "The gap in r²SCAN+U may be too narrow, but a U on Mo or W can also open a gap in a crystal that is really a metal.", "r²SCAN+U can choose the wrong magnetic order, or give one to a crystal that really has none.", "A U can give moments to a compound with one d electron that really has none, as it does the metal SrVO₃, and VO₂, whose ions really pair."], "caution": "Some of these results are doubtful; see the notes after them.", "values": {"sites": {"Ca": {"Vzz_1e21_V_per_m2": -3.51, "asymmetry": 0.89, "isotope": "43Ca", "quadrupole_coupling_size_MHz": 3.46, "highest_NQR_line_MHz": 0.679}, "La": {"Vzz_1e21_V_per_m2": -13.6, "asymmetry": 0.6, "Vzz_axis": "at 55° to its shortest bond (to O)", "isotope": "139La", "quadrupole_coupling_size_MHz": 67.8, "highest_NQR_line_MHz": 14.0}, "Mo": {"Vzz_1e21_V_per_m2": 4.92, "asymmetry": 0.77, "isotope": "95Mo", "quadrupole_coupling_size_MHz": 2.62, "highest_NQR_line_MHz": 0.719}, "O1": {"Vzz_1e21_V_per_m2": 1.31, "asymmetry": 0.37, "isotope": "17O", "quadrupole_coupling_size_MHz": 0.809, "highest_NQR_line_MHz": 0.237}, "O2": {"Vzz_1e21_V_per_m2": -3.77, "asymmetry": 0.53, "isotope": "17O", "quadrupole_coupling_size_MHz": 2.33, "highest_NQR_line_MHz": 0.666}, "O3": {"Vzz_1e21_V_per_m2": 3.1, "asymmetry": 0.98, "isotope": "17O", "quadrupole_coupling_size_MHz": 1.92, "highest_NQR_line_MHz": 0.509}}}, "structure": {"cell": {"a": 5.608, "b": 5.982, "c": 9.962, "beta": 124.36}, "sites": [["Ca", "4e", 0.2282, 0.0523, 0.7378], ["La", "2a", 0, 0, 0], ["Mo", "2d", 0.5, 0, 0.5], ["O", "4e", 0.1694, 0.1598, 0.4568], ["O", "4e", 0.2492, 0.7198, 0.4148], ["O", "4e", 0.3999, 0.077, 0.2755]], "relaxed_in": "r²SCAN+U (U = 2.7 eV on Mo)", "starting_structure": "a calculated one from the Alexandria database"}, "ground_state": {"method": "r²SCAN+U", "program": "dft", "energy_above_hull_meV_per_atom": 85, "magnetic_order": "ferromagnetic", "kind_of_order_is_decided_in_this_method": false}, "notes_on_the_results": {"notes": ["Where the asymmetry is near 1, Vzz's sign and axis say little.", "The remaining notes are on the crystal's structure and ground state.", "The magnetic order is undecided, since the lowest states are too close to rank with confidence.", "The gap depends on the order: in r²SCAN+U and on the same k-points, another state, with opposed spins and no net moment, has a gap that is 0.37 eV wider.", "The electrons with a U may settle in several states, and this is the lowest that a search found in this cell."]}, "run_times": {"this_property": ["r²SCAN+U single point with electric field gradients (20 atoms, 160 k-points, spin-polarised): 42 s on 16 vCPUs (Intel Xeon)."]}}